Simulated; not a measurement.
{"formula": "Ti4NiSi", "space_group": "P4/mcc", "property": "optical response and colour of a metal", "method": {"name": "r²SCAN", "program": "dft", "known_error": "In our tests on 21 metals, its reflectance near 633 nm missed the measured one by 4 percentage points in the median, but by 19 to 28 in copper, TiN and AuAl₂, and in an earlier test by 38 in VN."}, "notes": ["The spectrum is that of independent particles, without local fields or spin–orbit coupling. The free electrons' damping isn't calculated, but taken as 0.1 eV. The transitions between bands are smeared by 0.1 eV, and their lifetimes, which would smooth peaks and dips, are left out.", "A reflectance is a flat surface's at normal incidence, and the colour is that of its mirror reflection in daylight. They and ε are means over polarisations. The film is free-standing and has that mean ε, and the sunlight is AM1.5G. The sphere is far smaller than the wavelength, and a value for a range is a mean over photon energy. The dip is the lowest clear local minimum from 390 to 750 nm, and its place is only rough.", "These are the figures of the magnetic order that is given, and can change much with that order. The plasma energy and colour can be far off if the moments are false.", "The lowest plasmon is taken as the first energy at which ε₁ rises through zero with an ε₂ under 2, or under 5 if that zero is sharp. The strongest peak of energy loss can lie far higher. Over 8 eV ε₁ often grazes zero, so the plasmon can be many eV wide, and another zero could have counted. Its energy hasn't been tested against measurement."], "caution": "The crystal's structure or ground state is in some doubt; see the notes after the results.", "values": {"unscreened_plasma_energy_of_free_electrons_eV": 2.05, "least_unscreened_plasma_energy_over_polarisations_eV": 1.94, "polarisation_of_plasmon_and_onset": "along c", "lowest_plasmon_eV": 16.8, "interband_onset_eV": null, "reflectance_percent": {"450 nm": 51, "550 nm": 50, "633 nm": 56, "650 nm": 56}, "permittivity_at_633_nm": {"ε1": -1.1, "ε2": 21}, "dip_in_reflectance": {"wavelength_nm": 510, "reflectance_percent": 48}, "interband_ε2": {"0.5 eV": 79, "0.75 eV": 51, "1 eV": 46, "1.25 eV": 31, "1.5 eV": 26, "2 eV": 20, "3 eV": 16, "5 eV": 8.3}, "plasmonic_quality_−ε1/ε2_at_633_nm": 0.05, "colour_CIELAB": {"L*": 77, "a*": 4, "b*": 0, "C*": 4}, "sunlight_absorbed_by_an_opaque_piece_percent": 43, "daylight_through_a_10_nm_film_percent": 25, "width_of_hyperbolic_range_eV": 0.0, "absorption_of_a_small_sphere_in_water_um2_per_um3": {"400 to 700 nm": 14, "700 to 1350 nm": 4.8}, "mean_interband_ε2_from_800_to_2500_nm": 43}, "structure": {"cell": {"a": 6.095, "c": 4.926}, "sites": [["Ti", "8m", 0.155, 0.3379, 0], ["Ni", "2a", 0, 0, 0.25], ["Si", "2c", 0.5, 0.5, 0.25]], "relaxed_in": "r²SCAN", "starting_structure": "a calculated one from the Alexandria database"}, "ground_state": {"method": "r²SCAN", "program": "dft", "energy_above_hull_meV_per_atom": 32, "magnetic_order": "antiferromagnetic"}, "notes_on_the_results": {"notes": ["The free electrons' plasma energy is 2.05 eV (1.9 across c and 2.2 along c). The plasmon is given for light polarised along c, where the crystal conducts best. That polarisation's ε₁ first rises through zero at 0.11 eV, but with an ε₂ of 381 that is too damped to count as a plasmon. The lowest zero that is sharp, or has little loss, is the plasmon at 16.80 eV.", "For light polarised along c, the ε₂ of the transitions between bands is already over 1 at 0.3 eV, the lowest energy that is looked at, so no onset is given. A clear window, in which it stays under 1 just above the plasmon, is looked for only where the plasmon lies under 5 eV.", "At 633 nm, depending on the polarisation, it reflects 54% across c and 59% along c, a contrast of 5 points.", "The absorption of a small sphere of it in water has no strong, clear peak between 0.5 and 5 eV, but rises to 68 μm² per μm³ by 5 eV. The sphere's plasmon needs ε₁ near −3.5 and a small ε₂.", "From 2.03 eV to 3.22 eV, ε₁ is negative for one polarisation and positive for another, and that is the widest of several such stretches. But to count as hyperbolic it has to be larger in size than ε₂ in both, and no such range is 0.05 eV wide. Within that stretch it comes nearest at 2.20 eV, where ε is 2.2 + 16i across c and −2.6 + 19i along c.", "The remaining notes are on the crystal's structure and ground state.", "DFT often gives a metal weak moments that the real one lacks, so this one's may not be real."]}, "run_times": {"this_property": ["r²SCAN single point with independent-particle optics (12 atoms, 448 k-points, 112-point k-mesh for the optics, 177 bands, k·p interpolation between the k-points, spin-polarised): 67 s on 16 vCPUs (AMD EPYC)."]}}